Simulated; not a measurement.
{"formula": "Al2S2ICl", "space_group": "Cm", "property": "effective masses", "method": {"name": "r²SCAN+rVV10 without spin–orbit coupling or phonons, as the bare bands' conductivity masses, averaged over each edge's carriers at 300 K", "program": "The DFT code and BoltzTraP2 26.3.1", "known_error": "In our tests against HSE06 with spin–orbit coupling, r²SCAN's mean masses were 8% off for the electrons of 12 semiconductors and 13% off for the holes of nine, which were mostly too light."}, "notes": ["A carrier's mass is the harmonic mean over directions.", "The distance to the next band is the least at one k-point, among the states within 0.1 eV of the edge.", "Spin–orbit coupling on its heavy atoms can change the masses markedly.", "Values are capped at 50 mₑ. A heavier mass is only rough, and the interpolation's noise can make it far too light.", "Coordinates of k are in the reciprocal axes of the conventional cell.", "The remaining notes are on the crystal's structure and ground state.", "The gap in r²SCAN+rVV10 is typically 20 to 30% too narrow, by our tests."], "caution": "Some of these results are doubtful; see the notes after them.", "values": {"electron_mass_mₑ": 0.56, "electron_masses_by_direction_mₑ": {"along b": 0.21, "at 2° from c": 1.7, "at 2° from the normal to the bc plane": 18}, "electron_density_of_states_mass_mₑ": 2.1, "effective_density_of_conduction_states_at_300_K_per_cm3": 7.7e+19, "conduction_bottom_at": "near k = (0.48, 0, 0.06)", "distance_to_the_next_conduction_band_eV": 0.69, "hole_mass_mₑ": 0.76, "hole_masses_by_direction_mₑ": {"along b": 0.26, "along c": 7.2, "normal to the bc plane": "over 50"}, "hole_density_of_states_mass_mₑ": 3.7, "effective_density_of_valence_states_at_300_K_per_cm3": 1.8e+20, "valence_top_at": "zone-boundary point k = (1, 0, 0)", "distance_to_the_next_valence_band_eV": 1.08}, "structure": {"cell": {"a": 14.217, "b": 3.743, "c": 6.861, "beta": 115.02}, "sites": [["Al", "2a", 0, 0, 0], ["Al", "2a", 0.3518, 0, 0.09], ["S", "2a", 0.5302, 0, 0.2134], ["S", "2a", 0.8198, 0, 0.8758], ["I", "2a", 0.2875, 0, 0.3719], ["Cl", "2a", 0.0608, 0, 0.7693]], "relaxed_in": "r²SCAN+rVV10", "starting_structure": "a calculated one from the Open Quantum Materials Database"}, "ground_state": {"method": "r²SCAN+rVV10", "program": "dft", "energy_above_hull_meV_per_atom": 46, "magnetic_order": "none"}, "notes_on_the_results": {"notes": ["The conduction band comes within 0.02 eV of its bottom at the zone-boundary point k = (1, 0, 0) too.", "Holes, whose edge lies at the zone-boundary point k = (1, 0, 0): 0.26 mₑ along b, 7.20 along c and 940 normal to the bc plane, with a harmonic mean of 0.76. Their density-of-states mass, with all bands and valleys, is 3.73 mₑ. At the edge's own wavevector, the next band lies 1.69 eV lower. Among the states within 0.1 eV of the edge, that vertical distance falls to about 1.08 eV.", "HSE06 puts the conduction bottom near k = (0.57, 0, 0.05), so the electrons' masses may differ from these.", "HSE06 puts the valence top near k = (0.57, 0, 0.05), so the holes' masses may differ from these.", "The remaining notes are on the crystal's structure and ground state.", "The crystal's relaxation moved far from the starting structure."]}, "run_times": {"this_property": ["r²SCAN+rVV10 single point with band energies, 2 runs (6 atoms, 60 k-points): 4 s (bands at 1 k-point) and 16 s (bands at 112 k-points) on 4 vCPUs.", "r²SCAN+rVV10 single point with band energies, 4 runs (6 atoms, 60 k-points): from 5 s (bands at 320 k-points) to 12 s (bands at 254 k-points) on 16 vCPUs, summing to 34 s.", "BoltzTraP2, band interpolation and Boltzmann transport (6 atoms, 2 bands, 593 irreducible k-points): 8 s on 4 vCPUs (AMD EPYC).", "Together these used 11 vCPU-minutes."]}}